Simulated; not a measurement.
{"material": "La₃In on c-BN(001)", "family": "contacts to nitride semiconductors", "design": {"semiconductor": "c-BN", "face": "(001)", "contact": "La3In"}, "name": "La₃In on c-BN(001)", "semiconductor": "c-BN", "semiconductor_face": "(001)", "contact": "La3In", "contact_structure": "relaxed from COD 1538828", "contact_space_group": "Pm-3m", "spin": "none, so any magnetic order is left out", "terminating_element": null, "segregated_element": null, "method": "Periodic cells of alternating semiconductor and contact, each with two interfaces and its own orientation of the contact, which takes the strain. The learned potential PET-MAD chose each cell's endings and arrangement. Our DFT code then relaxed all but the semiconductor's middle in r²SCAN (PAW, 480 eV). A barrier joins r²SCAN's Fermi level to the bulk's HSE06 band edges through the electrostatic potential in that middle, with spin–orbit coupling in the valence edge. It and the interface energy are means of the cell's two interfaces. The interface energy is against the bulk semiconductor and the strained contact, whose strain energy is the learned potential's, at the chemical potentials given, which are in the middle of any range that is left free, and against the pure element for any added atoms. That with no reservoir has each cell at the potentials that favour it least, of those that the two crystals allow. A relaxation has settled once its forces are under 0.12 eV/Å and the next step promises under 0.03 eV, or once they are under 0.35 eV/Å and two steps have gained under 0.03 eV.", "check_against_measurements": {"summary": "This method failed its comparison with measurements on such contacts. Against published electron barriers of 13 contacts on GaN and AlN, it was 1.16 eV off (root mean square), though studies of n-type and p-type layers differ by more than that among themselves. Within one study, the difference between two contacts was 1.00 eV off, which is worse than the 0.42 eV of predicting none. AlGaN₂, BN, most compounds and interface energies are unchecked. That comparison came before the search was made to favour stoichiometric faces, and a rerun of most of its cases was still worse than predicting none. The calculated gaps of GaN and AlN are 3.15 and 5.61 eV, against a measured 3.43 (Liu et al., MRS Proceedings) and 6.02 (Physical Review B 82, 075208, 2010). So these values are this method's, and aren't known to be a real contact's.", "properties": {}}, "notes": ["with one cell, the barrier is that of the arrangement found, and another search could give a different one", "every interface is clean and at 0 K; the search lets the outer 3 to 4 Å of each crystal mix, which for a reactive metal can take up most or all of the contact, as that may be only 11 Å thick", "the search is short and can miss the lowest arrangement, and the barriers have no image lowering or band bending", "the k-mesh is shifted to leave out the zone's centre, so states at a band's very edge aren't sampled; a negative barrier means that the Fermi level lies in the band, and its size is rough", "VASP supplied the band edges' small steps from the k-mesh to the true extrema, and the spin–orbit shift", "in choosing the cells, any more or less N than a stoichiometric face has was priced at whichever end of the semiconductor's range of chemical potentials favours it least"], "electron_barrier_eV": 4.43, "hole_barrier_eV": 1.35, "hse06_band_gap_eV": 5.78, "interface_energy_J_per_m2": 2.68, "interface_energy_with_no_reservoir_J_per_m2": 2.84, "values_are": "means over the cells", "cells_without_a_result": 0, "barrier_standard_error_eV": 0.27, "barrier_standard_error_is": "from the 0.27 eV by which such a contact's cells usually scatter", "chemical_potentials_against_the_elements_eV": {"B": -1.32, "N": -1.32, "La": -0.26, "In": -0.79}, "cells": [{"contact_face": "(100)", "contact_strains_percent": [0.7, 0.7], "area_angstrom2": 26.1, "formula": "B32In4La10N32", "electron_barrier_eV": 4.43, "hole_barrier_eV": 1.35, "interface_energy_J_per_m2": 2.68, "k_mesh": [6, 6, 1], "largest_force_eV_per_angstrom": 0.302, "relaxation_settled": true, "thickest_mixed_layer_angstrom": 0.0, "contact_atoms": 14, "contact_atoms_over_3.6_angstrom_from_the_semiconductors": 10, "structure_from_the_learned_potential": {"lattice_angstrom": [[5.11, 0.0, 0.0], [0.0, 5.11, 0.0], [-1.284, 1.299, 33.141]], "species": ["La", "La", "In", "La", "B", "B", "N", "N", "N", "N", "B", "B", "B", "B", "N", "N", "N", "N", "B", "B", "B", "B", "N", "N", "N", "N", "B", "B", "B", "B", "N", "N", "N", "N", "B", "B", "B", "B", "N", "N", "N", "N", "B", "B", "B", "B", "N", "N", "N", "N", "B", "B", "B", "B", "N", "N", "N", "N", "B", "B", "B", "B", "N", "N", "N", "N", "B", "B", "La", "In", "La", "La", "In", "La", "La", "La", "In", "La"], "cartesian_positions_angstrom": [[1.277, 2.558, -11.628], [3.832, -0.002, -11.355], [1.274, 0.006, -9.245], [3.834, 2.55, -7.966], [2.244, 0.0, -6.992], [0.304, 5.111, -6.992], [5.097, 1.238, -6.305], [2.567, 1.237, -6.307], [2.566, 3.875, -6.306], [5.096, 3.875, -6.306], [1.278, 1.314, -5.434], [1.278, 3.795, -5.436], [3.832, 3.856, -5.422], [3.833, 1.253, -5.421], [3.832, 2.555, -4.522], [1.278, 2.555, -4.514], [1.277, 5.11, -4.508], [3.832, 5.11, -4.484], [2.561, 2.555, -3.615], [2.552, 0.0, -3.607], [5.106, 2.555, -3.615], [5.114, 0.0, -3.607], [2.555, 3.832, -2.71], [2.555, 1.278, -2.71], [5.11, 3.832, -2.71], [5.11, 1.278, -2.71], [3.832, 1.278, -1.807], [3.832, 3.832, -1.807], [1.278, 1.278, -1.807], [1.278, 3.832, -1.807], [3.832, 2.555, -0.903], [3.832, 5.11, -0.903], [1.278, 2.555, -0.903], [1.278, 5.11, -0.903], [0.0, 0.0, 0.0], [0.0, 2.555, 0.0], [2.555, 0.0, 0.0], [2.555, 2.555, 0.0], [0.0, 1.278, 0.903], [0.0, 3.832, 0.903], [2.555, 1.278, 0.903], [2.555, 3.832, 0.903], [1.278, 3.832, 1.807], [1.278, 1.278, 1.807], [3.832, 3.832, 1.807], [3.832, 1.278, 1.807], [1.278, 5.11, 2.71], [1.278, 2.555, 2.71], [3.832, 5.11, 2.71], [3.832, 2.555, 2.71], [2.556, 2.561, 3.615], [2.556, -0.004, 3.615], [0.001, 2.552, 3.608], [0.001, 0.004, 3.608], [5.111, 3.832, 4.484], [5.111, 1.278, 4.507], [2.556, 1.278, 4.514], [2.556, 3.834, 4.521], [3.859, 3.833, 5.422], [1.256, 3.834, 5.422], [3.797, 1.277, 5.435], [1.317, 1.278, 5.436], [3.879, 5.098, 6.305], [3.879, 2.567, 6.305], [1.238, 5.099, 6.307], [1.237, 2.568, 6.306], [5.112, 2.25, 6.992], [5.112, 0.302, 6.996], [2.557, 3.831, 7.964], [0.005, 1.272, 9.244], [0.006, 3.826, 11.351], [2.562, 1.269, 11.638], [0.008, 1.272, 13.974], [2.562, 3.819, 14.161], [0.013, 3.86, 16.868], [2.561, 1.298, 16.277], [0.008, 1.297, 19.162], [2.569, 3.843, 18.984]]}, "structure_relaxed_in_r2scan": {"lattice_angstrom": [[5.11, 0.0, 0.0], [0.0, 5.11, 0.0], [-1.276, 1.296, 32.994]], "species": ["La", "La", "In", "La", "B", "B", "N", "N", "N", "N", "B", "B", "B", "B", "N", "N", "N", "N", "B", "B", "B", "B", "N", "N", "N", "N", "B", "B", "B", "B", "N", "N", "N", "N", "B", "B", "B", "B", "N", "N", "N", "N", "B", "B", "B", "B", "N", "N", "N", "N", "B", "B", "B", "B", "N", "N", "N", "N", "B", "B", "B", "B", "N", "N", "N", "N", "B", "B", "La", "In", "La", "La", "In", "La", "La", "La", "In", "La"], "cartesian_positions_angstrom": [[1.277, 2.552, -11.607], [3.834, -0.006, -11.265], [1.278, -0.004, -9.191], [3.839, 2.562, -7.973], [2.338, 0.007, -7.005], [0.228, 5.117, -7.002], [5.097, 1.242, -6.328], [2.579, 1.241, -6.329], [2.583, 3.885, -6.327], [5.094, 3.883, -6.326], [1.283, 1.315, -5.444], [1.284, 3.81, -5.448], [3.838, 3.861, -5.403], [3.838, 1.256, -5.41], [3.835, 2.554, -4.521], [1.28, 2.565, -4.538], [1.28, 5.115, -4.517], [3.836, 5.118, -4.486], [2.562, 2.555, -3.619], [2.551, 0.0, -3.615], [5.108, 2.555, -3.619], [5.121, -0.0, -3.614], [2.555, 3.832, -2.71], [2.555, 1.278, -2.71], [5.11, 3.832, -2.71], [5.11, 1.278, -2.71], [3.832, 1.278, -1.807], [3.832, 3.832, -1.807], [1.278, 1.278, -1.807], [1.278, 3.832, -1.807], [3.832, 2.555, -0.903], [3.832, 5.11, -0.903], [1.278, 2.555, -0.903], [1.278, 5.11, -0.903], [0.0, 0.0, 0.0], [0.0, 2.555, 0.0], [2.555, 0.0, 0.0], [2.555, 2.555, 0.0], [0.0, 1.278, 0.903], [0.0, 3.832, 0.903], [2.555, 1.278, 0.903], [2.555, 3.832, 0.903], [1.278, 3.832, 1.807], [1.278, 1.278, 1.807], [3.832, 3.832, 1.807], [3.832, 1.278, 1.807], [1.278, 5.11, 2.71], [1.278, 2.555, 2.71], [3.832, 5.11, 2.71], [3.832, 2.555, 2.71], [2.555, 2.567, 3.616], [2.555, -0.001, 3.62], [-0.0, 2.553, 3.614], [0.0, 0.008, 3.613], [5.111, 3.836, 4.489], [5.102, 1.28, 4.514], [2.54, 1.286, 4.535], [2.563, 3.835, 4.524], [3.862, 3.846, 5.412], [1.256, 3.844, 5.404], [3.791, 1.289, 5.442], [1.296, 1.288, 5.448], [3.868, 5.105, 6.329], [3.867, 2.585, 6.328], [1.226, 5.099, 6.328], [1.228, 2.589, 6.327], [5.103, 2.341, 7.002], [5.103, 0.239, 7.004], [2.549, 3.844, 7.974], [-0.001, 1.287, 9.184], [0.0, 3.84, 11.257], [2.554, 1.285, 11.601], [0.001, 1.286, 13.941], [2.559, 3.837, 14.04], [0.001, 3.845, 16.399], [2.558, 1.29, 16.589], [0.004, 1.29, 19.045], [2.56, 3.842, 18.945]]}}], "notes_on_the_results": {"notes": ["the search could add or remove atoms at the chemical potentials given, as if from a reservoir, and the interface energy includes what that gained; had the two crystals been their only source, with pure elements left over, the same cells would give 2.84 J/m², or less if those elements reacted in turn"]}, "run_times": ["structure search with the learned potential PET-MAD (78 atoms): 436 s on 16 vCPUs (Intel Xeon).", "r²SCAN relaxation in our DFT code (78 atoms): 133 s on 16 vCPUs (AMD EPYC).", "r²SCAN single point in our DFT code (78 atoms): 125 s on 16 vCPUs (AMD EPYC)."]}